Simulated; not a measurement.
{"fragment": "CHOH", "formula": "CH2O", "covered_by": "(EtCp)*, 3 in the cell, or 1.9 a nm²", "abbreviations": {"EtCp": "ethylcyclopentadienyl, C7H9"}, "face": "Rh(111)", "about": "Part of a network of reactions for the thermal atomic layer deposition of Rh on itself. The slab was cut from the crystal at rev-vdW-DF2's lattice (a = 3.811 Å), and is 6.6 Å thick, with its lowest 50% of atoms held. In rev-vdW-DF2's tests of this slab with Cl, CO and an adatom, a finer k-mesh than the energies' moved an energy of adsorption by up to 0.01 eV (0.6%), a wider cell (where the site was the same) by 0.04 eV (2.1%), and more held layers by 0.06 eV (3.0%), where the percentages are of those energies' mean size. The clean slab has no moment in rev-vdW-DF2, but r²SCAN+rVV10 has a magnetic state that is 3 meV an atom lower, which isn't used.", "method": "Plane-wave PAW DFT in our DFT code. rev-vdW-DF2 made the structures and vibrations, from starts that learned potentials proposed, and r²SCAN+rVV10, optB88-vdW and RPBE are single points on those structures. optB88-vdW is close kin to rev-vdW-DF2, so their agreement shows little. RPBE has no dispersion, so it binds large fragments too weakly, to the slab and to each other. A star marks what is adsorbed. Energies are electronic, with no zero-point energy unless they say so. PET-MAD ran with D3 dispersion. The slab is Rh100, with its lowest 50 atoms held, in a cell of 1.57 nm² by 25 Å, with a dipole correction. Its k-mesh is 2×2 shifted for structures and 3×3 for energies, which are extrapolated from a Gaussian smearing of 0.2 eV. Each energy had a search for lower electronic states. rev-vdW-DF2's also tested for a magnet, and the other methods have spin only where it found one. In a bond or a structure the slab's atoms are marked (s) and the layer's (l), and z is from the slab's highest atom under the layer alone. Atoms count as bonded within 1.22 times the sum of their covalent radii plus 0.1 Å, and hollows of different stacking aren't told apart. Wavenumbers are with the slab held still, so by the reduced mass the stretch of a bond to one of its atoms is too low, by up to about half where that atom is much the lighter. The layer is held still too, so the stretch of a heavy atom's bond to one of its light atoms can be several times too low. The layer's copies are spectators, and whatever the equation names is added to them. Every structure has that same count, which stay whole on the slab but are arranged anew, and its energy is taken against the layer alone, as its own search arranged it, which needn't be the lowest way. What is added can squeeze the spectators into the rest of a small cell, which can cost more than on a wide face at this coverage. Only a metal atom that is added, bare or in a complex, may bond to spectators, and not if one of its ligands is their like. Any other bond to one counts as another species, and so as another step. Whether such a layer would form, or last at a process's temperature, isn't tested here.", "the_layer_alone_in_rev-vdW-DF2": {"copies_by_their_bonds": {"C to 1 Rh (×5)": 3}}, "known_errors": ["Against 9 binding energies of H, O and small molecules on Ru, Rh and Ir, derived from measurements, the mean absolute error was 0.33 eV (29% of the mean size) in rev-vdW-DF2, 0.49 (43%) in r²SCAN+rVV10, 0.33 (29%) in optB88-vdW and 0.29 (25%) in RPBE. In rev-vdW-DF2, all of them were too strong. RPBE's error is mostly that of NH₃ and two alkanes, which it binds too weakly or not at all. In rev-vdW-DF2, 7 differences between them of over 0.2 eV (0.61 on average) were 25% off, and 100% had the right sign. So rev-vdW-DF2 missed our pass mark (0.2 eV and 25%, with differences under 50% off and 85% right in sign). Trends between faces are barely tested. No measured case had a halogen, a precursor or a large ligand, or was on Mo or a compound.", "That check is of clean faces. Among spectators only two values were checked, water's binding among O on Ru and CO's barrier to burning among O on Rh (with 0.44 of a layer, against the measured 0.5), and the mean absolute error was 0.18 eV (20% of the mean size) in rev-vdW-DF2, 0.33 (37%) in r²SCAN+rVV10, 0.18 (21%) in optB88-vdW and 0.27 (30%) in RPBE. These are too few for a pass.", "A lower arrangement may exist. A fragment that is no step's reactant has seldom had such a start.", "Of 161 random states and tops on covered faces, a search twice as long from another seed found one lower by over 0.1 eV for 29 (18%), by 1.12 eV at most, and only a higher one for 25. It found one for 1 of the 2 that had none.", "In 14 random cases with no spin in the narrower cells, VASP's r²SCAN+rVV10 gave the saddles' heights over their two ends within 0.008 eV of this program's on average (1.0% of their mean size), and 0.04 eV at worst."], "search": "The learned potential PET-MAD relaxed 73 starts, and then 48 changes to the lowest. Some were set aside, as it broke up (1 start); it bonded to a spectator (1 start). Another learned potential relaxed the lowest again. DFT relaxed 4 of the proposed structures.", "reaction": "CH4(g) + H2O(g) → CHOH* + 2 H2(g)", "its_energy_eV": {"covered": {"rev-vdW-DF2": 1.27, "r²SCAN+rVV10": 1.39, "optB88-vdW": 1.26, "RPBE": 1.8, "range": "0.54 eV, 38% of their mean size (0.13 eV without RPBE)", "signs": "agree"}, "clean": {"rev-vdW-DF2": 1.21, "r²SCAN+rVV10": 1.27, "optB88-vdW": 1.21, "RPBE": 1.91}}, "rise_from_the_clean_face_eV": {"rev-vdW-DF2": 0.06, "r²SCAN+rVV10": 0.12, "optB88-vdW": 0.05, "RPBE": -0.12, "range": "0.24 eV, of values near zero (0.07 eV without RPBE)", "signs": "differ, but only by RPBE's"}, "in_rev-vdW-DF2": {"bonded": "C to 2 Rh", "bonded_on_the_clean_face": "C to 2 Rh", "bonds_to_the_slab_Å": {"C1–Rh(s)": [2.05, 2.05]}, "own_bonds_Å": {"C1–H2": 1.11, "C1–O3": 1.37, "O3–H4": 0.99}, "bader_charge_e": -0.18, "bader_charges_e": {"C1": 0.34, "H2": 0.02, "O3": -1.05, "H4": 0.53}, "work_function_eV": {"the_layer_alone": 3.77, "with_it": 3.91}, "wavenumbers_cm-1": "102 130 284 333 426 482 799 1048 1135 1334 2848 3259", "to_the_nearest_spectators_Å": ["H2–H(l) 2.43", "H2–H(l) 2.65", "O3–H(l) 2.76"], "structure_Å": "C1 0.00 0.00 1.46; H2 0.85 -0.47 1.99; O3 -0.83 0.45 2.46; H4 -1.63 0.86 2.02; Rh(s) -0.75 -1.09 -0.10; Rh(s) 0.57 1.20 -0.10; H(l) 3.15 -1.21 2.30; H(l) 0.69 -3.08 2.44; H(l) -0.30 2.94 3.54"}, "notes": ["Some of the clean face's values are from a cell of another width."], "run_times": ["a search for a fragment's layers with the learned potential PET-MAD (196 atoms): 5,414 s on 16 vCPUs (AMD EPYC).", "anneals by molecular dynamics, and relaxations with a learned potential, and not DFT (148 atoms): 151 s on one shared H100.", "relaxations with a learned potential, and not DFT, 2 runs (148 to 152 atoms): 1 to 2 s each on one shared H100.", "rev-vdW-DF2 relaxation of a slab in our DFT code, 8 runs (148 to 152 atoms): 155 to 813 s each on 16 vCPUs (AMD EPYC).", "rev-vdW-DF2 single point on a slab in our DFT code, with a search for lower electronic states, 4 runs (148 to 152 atoms): 108 to 1,848 s each on 16 vCPUs (AMD EPYC, Intel Xeon).", "a search for a fragment's poses with the learned potential PET-MAD (104 atoms): 295 s on 16 vCPUs (AMD EPYC).", "a search for a fragment's poses among spectators with the learned potential PET-MAD (152 atoms): 607 s on 16 vCPUs (Intel Xeon).", "r²SCAN+rVV10 single point on a slab in our DFT code, with a search for lower electronic states, 2 runs (148 to 152 atoms): 491 to 562 s each on 16 vCPUs (AMD EPYC).", "optB88-vdW single point on a slab in our DFT code, with a search for lower electronic states, 2 runs (148 to 152 atoms): 185 to 312 s each on 16 vCPUs (AMD EPYC).", "RPBE single point on a slab in our DFT code, with a search for lower electronic states, 2 runs (148 to 152 atoms): 120 to 149 s each on 16 vCPUs (AMD EPYC).", "rev-vdW-DF2 force constants of an adsorbate by finite differences in our DFT code (152 atoms): 955 s on 16 vCPUs (AMD EPYC)."]}